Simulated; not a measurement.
{"formula": "Y5Ru2Au", "space_group": "I4/mcm", "property": "Bader charges", "method": {"name": "r²SCAN, with Bader's analysis of the density", "program": "our DFT code", "known_error": "In our tests on over 100 crystals, our DFT code's and VASP's mean charges of an element differed by 0.01 e in the median, and by about 0.3 e at most, in perchlorates, where our DFT code's match a calculation with all the electrons."}, "notes": ["A Bader charge is not an oxidation state: in a salt it's usually smaller, and in an alloy it also counts how the atoms share the space.", "Our own script averages the atoms' charges, and gives any maximum of the density on a bond between two like atoms of a non-metal or metalloid to those atoms.", "Electrons between the atoms, as in an electride, count as an atom's unless the density has a maximum there.", "The values leave out spin–orbit coupling."], "values": {"mean_charges_e": {"Y": 1.4, "Ru": -2.31, "Au": -2.4}, "mean_basin_volumes_Å3": {"Y": 18.3, "Ru": 31.2, "Au": 40.3}}, "structure": {"cell": {"a": 7.582, "c": 13.499}, "sites": [["Y", "4c", 0, 0, 0], ["Y", "16l", 0.1657, 0.6657, 0.1364], ["Ru", "8h", 0.3636, 0.8636, 0], ["Au", "4a", 0, 0, 0.25]], "relaxed_in": "r²SCAN", "starting_structure": "a calculated one from the Alexandria database"}, "ground_state": {"method": "r²SCAN", "program": "our DFT code", "energy_above_hull_meV_per_atom": 11, "magnetic_order": "none"}, "run_times": {"this_property": ["Our DFT code, r²SCAN single point with Bader charges (16 atoms, 245 k-points): 58 s on 4 vCPUs (Intel Xeon)."]}}